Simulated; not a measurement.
{"property": "core-level binding energies and their shifts (XPS)", "surface": "amorphous SiO₂ with 4.1 OH per nm²", "species": "butanal (butanal), after a reaction on the surface. Its O is bonded to 1 Si of the surface; 1 of its C is bonded to 1 O of the surface. It has gone into one of the slab's bonds. Within the slab 1 Si–O bond opened.", "structure_from": "r²SCAN+rVV10 in our DFT code relaxed it, after a search with a learned potential. That search was for the whole adsorbate and met this product on the way, so other products may lie lower, and the barrier to it wasn't calculated. In that functional it lies at -1.57 eV from the clean slab and the free adsorbate.", "series": ["Core levels of the products of the adsorption of aldehydes and ketones on amorphous SiO₂ with 4.1 OH per nm², changing the groups on the carbonyl", "Core levels of the products of the adsorption of butanal on hydroxylated amorphous oxides, changing the oxide", "Core levels of the products of the adsorption of butanal on the metals, nitrides and oxides that meet in selective deposition, changing the surface", "Core levels of the products of the adsorption of butanal on amorphous SiO₂, changing how the surface is ended"], "slab": "The slab was cut from a glass that the learned potential PET-MAD-S 1.6 quenched from the melt, and that r²SCAN+rVV10 relaxed to zero stress. Its lower part is held, and the cut bonds there are capped with H or OH. That potential chose which silanols to condense, and annealed the top, and r²SCAN+rVV10 then chose among several forms. Here its cell has 61 O, 29 Si, 20 H and 4 C in all, on 1.45 nm², which makes 0.69 of the added species per nm². This is one patch of 1.5 nm² of one glass, whose sites differ from each other and from other patches'. It has strained small rings, and hollows about 5 Å deep. The clean face is metastable, as a rearranged form of a slab of 101 atoms lies about 1.6 eV lower in r²SCAN+rVV10.", "definition": "A binding energy is the energy that takes one electron out of that atom's core shell, with the other electrons relaxed and the nuclei held, as in the main line of an X-ray photoelectron spectrum (XPS). It counts from the clean face's vacuum level, with the substrate's own lines held where they are on the clean face, as spectra are aligned in practice. A measured spectrum counts from the sample's Fermi level, and so lies several eV lower, so it's the distances between the lines here, the substrate's included, that compare with one. A shift is this line less the other, so that a positive one is a higher binding energy. Its initial-state part is the change in the depth of the shell's Kohn–Sham level without a hole, and its final-state part is the rest, which is negative where the hole is better screened. Satellites, multiplets and vibrations are left out.", "method": "Plane-wave PAW DFT in VASP 6.6.1, in r²SCAN, HSE06 and PBEsol, all on that one structure, with a cutoff of 450 eV, real-space projectors, Gaussian smearing of 0.05 eV, the Γ point, and the Coulomb kernel cut off across the vacuum. The PAW files are O, Si_GW, H and C. Each energy is the difference of two self-consistent total energies, with and without the hole (ΔSCF). The hole is spherical and has no spin, and the rest of the core is frozen. The runs have no spin. The electron leaves the slab. Our own classical correction turns the thin slab, with a hole in every cell, into a thick solid with one hole. It treats the hole as a charge in a layered dielectric (after Komsa and Pasquarello, Phys. Rev. Lett. 110, 095505, 2013), whose permittivity is the slab's own answer to a field in r²SCAN. With a hole the bands' fillings are held, with few or no empty bands, so VASP's warnings of too few bands and of their order are expected. The energy is minimised until a step gains under 3 meV, or for at most 16 steps (twice, if those still gain over 30), in PBEsol from the ground state's orbitals, and then in each other functional from the last one's. That aims at the state which grows out of the ground state, though where the hole pulls an empty level down, electrons can drift into it. Charges are Bader's, from critic2, and count the hole's own. They're only a rough guide to a shift, since a hole makes its atom's basin swell, and the border between two atoms of one element moves easily. So a species' gain of Bader electrons overstates what the hole draws from the slab, most of all where its atom is bonded to the surface. A bond here is a distance within about 0.4 Å of the sum of two covalent radii.", "scale": "The calculation gives only differences, so each functional is made to match one measured line of each element, which no shift depends on: O 1s at 539.9 eV in H2O gas (as given by Ozaki et al., 2016); C 1s at 290.84 eV in CH4 gas (as given by Wang and Chong, 2025); Si 2p3/2 at 107.1 eV in SiH4 gas (our estimate from the 107.3 eV that Ozaki et al., 2016 give for Si 2p, which we take for the doublet's centre).", "known_errors": "Our lab check was on OH, water and small molecules on oxides, half of them on TiO₂. r²SCAN missed 14 measured shifts between two lines of one element in one sample by 0.30 eV on average, or 11% of their mean size (HSE06 by 0.31 eV and PBEsol by 0.29 eV), and by 1.1 at most, and had the right sign in 14 of the 14 of 0.2 eV or more. It missed 4 distances between lines of unlike elements by 0.34 eV on average, or 0.16% (HSE06 by 0.26 eV and PBEsol by 0.53 eV), and by 0.5 at most. That met our own marks. It had no case like this one, with such a species on this sort of substrate, so these values' errors may be larger. On the molecules by which we chose the PAW files, r²SCAN's shifts differed on average from those of all-electron PySCF, whose whole core relaxes, by 0.03 eV for O (2%; 8 molecules; 0.05 eV in the final-state part alone), 0.05 eV for C (1%; 10 molecules; 0.03 eV in the final-state part alone) and 0.18 eV for Si (7%; 6 molecules; 0.11 eV in the final-state part alone). In tests on a few insulators and semiconductors, a line moved by 0.03 eV on average and 0.16 at most with the holes twice as far apart, at the same coverage (21 holes, in PBEsol); by 0.03 eV on average and 0.10 at most with a thicker slab (9 holes, in PBEsol); by 0.01 eV on average and 0.08 at most with a finer k-mesh (15 holes, in PBEsol); by 0.03 eV on average and 0.13 at most with a cutoff of 600 eV and exact projectors (9 holes, in r²SCAN). Between our thin slabs of one compound, the distance of the substrate's own lines from each other varies by up to about 0.4 eV (0.7 in SrTiO₃). No shift of a surface species from a free molecule was checked against measurements, and such a one also has the error of the face's vacuum level. The lines are for this coverage, and include the field of the species in the other cells. In three PBEsol tests outside metals, a quarter of the coverage moved a line by 0.14 to 0.37 eV, or 14 to 27% of the species' change to the vacuum level. A line also depends on its structure: bonds 0.02 Å shorter moved one molecule's Hf 4f by 0.22 eV.", "substrate": {"about": "Its own lines are of a hole on one atom near the clean slab's middle, which is only 5 Å under its outermost atoms, moved by their initial-state shifts to the mean of that element's atoms there.", "binding_energy_eV": {"Si 2p3/2": {"r²SCAN": 108.86, "HSE06": 108.91, "PBEsol": 108.59}, "O 1s": {"r²SCAN": 538.2, "HSE06": 538.17, "PBEsol": 538.16}}, "standard_deviation_of_those_atoms'_levels_in_r²SCAN_eV": {"Si": 0.18, "O": 0.16}, "electronic_permittivity_in_the_slab's_middle_in_r²SCAN": 2.3, "change_of_the_vacuum_level_from_the_clean_face's_in_r²SCAN_eV": -0.38}, "lines": [{"line": "O 1s", "atom": "O1", "which_is": "O in C4H8O, bonded to C, and to Si of the surface", "atoms_like_it_with_itself": 1, "bond_lengths_ang": {"C": [1.43], "surface Si": [1.63]}, "hydrogen_bonds": ["accepted from O, 1.90 Å from the H"], "height_over_the_clean_face's_outermost_heavy_atom_ang": -0.9, "binding_energy_eV": {"r²SCAN": 538.45, "HSE06": 538.45, "PBEsol": 538.48}, "shifts": [{"from": "the substrate's own line", "eV": {"r²SCAN": 0.24, "HSE06": 0.28, "PBEsol": 0.32}, "initial-state_part_in_r²SCAN_eV": 0.41, "final-state_part_in_r²SCAN_eV": -0.17}, {"from": "free butanal's O bonded to C", "eV": {"r²SCAN": 0.25, "HSE06": 0.25, "PBEsol": 0.19}, "initial-state_part_in_r²SCAN_eV": 1.39, "final-state_part_in_r²SCAN_eV": -1.14}], "in_r²SCAN": {"bader_charge_without_and_with_the_hole_e": [-1.39, -0.79], "species'_gain_of_bader_electrons_with_the_hole": 0.27, "correction_for_the_hole's_images_already_included_eV": 2.25}}, {"line": "C 1s", "atom": "C2", "which_is": "C in C4H8O, bonded to H, O and C, and to O of the surface", "atoms_like_it_with_itself": 1, "bond_lengths_ang": {"H": [1.1], "O": [1.43], "C": [1.51], "surface O": [1.41]}, "height_over_the_clean_face's_outermost_heavy_atom_ang": -1.0, "binding_energy_eV": {"r²SCAN": 294.02, "HSE06": 294.14, "PBEsol": 293.91}, "shifts": [{"from": "free butanal's C bonded to H, O and C", "eV": {"r²SCAN": 0.37, "HSE06": 0.36, "PBEsol": 0.32}, "initial-state_part_in_r²SCAN_eV": 1.73, "final-state_part_in_r²SCAN_eV": -1.36}], "in_r²SCAN": {"bader_charge_without_and_with_the_hole_e": [1.05, -0.03], "species'_gain_of_bader_electrons_with_the_hole": 0.64, "correction_for_the_hole's_images_already_included_eV": 2.26}}, {"line": "C 1s", "atom": "C3", "which_is": "C in C4H8O, bonded to 2 H and 2 C", "atoms_like_it_with_itself": 1, "bond_lengths_ang": {"H": [1.09, 1.09], "C": [1.52, 1.52]}, "height_over_the_clean_face's_outermost_heavy_atom_ang": 0.7, "binding_energy_eV": {"r²SCAN": 290.2, "HSE06": 290.22, "PBEsol": 290.2}, "shifts": [{"from": "free butanal's C bonded to 2 H and 2 C (the one at 290.87 eV in r²SCAN, 1.52 and 1.52 Å from its heavy neighbours)", "eV": {"r²SCAN": -0.68, "HSE06": -0.68, "PBEsol": -0.74}, "initial-state_part_in_r²SCAN_eV": 0.17, "final-state_part_in_r²SCAN_eV": -0.85}], "in_r²SCAN": {"bader_charge_without_and_with_the_hole_e": [0.07, -1.06], "species'_gain_of_bader_electrons_with_the_hole": 0.11, "correction_for_the_hole's_images_already_included_eV": 2.43}}, {"line": "C 1s", "atom": "C4", "which_is": "C in C4H8O, bonded to 2 H and 2 C", "atoms_like_it_with_itself": 1, "bond_lengths_ang": {"H": [1.09, 1.1], "C": [1.51, 1.52]}, "height_over_the_clean_face's_outermost_heavy_atom_ang": 0.3, "binding_energy_eV": {"r²SCAN": 290.48, "HSE06": 290.52, "PBEsol": 290.48}, "shifts": [{"from": "free butanal's C bonded to 2 H and 2 C (the one at 291.14 eV in r²SCAN, 1.50 and 1.52 Å from its heavy neighbours)", "eV": {"r²SCAN": -0.66, "HSE06": -0.66, "PBEsol": -0.71}, "initial-state_part_in_r²SCAN_eV": 0.2, "final-state_part_in_r²SCAN_eV": -0.86}], "in_r²SCAN": {"bader_charge_without_and_with_the_hole_e": [0.04, -1.07], "species'_gain_of_bader_electrons_with_the_hole": 0.17, "correction_for_the_hole's_images_already_included_eV": 2.37}}, {"line": "C 1s", "atom": "C5", "which_is": "C in C4H8O, bonded to 3 H and C", "atoms_like_it_with_itself": 1, "bond_lengths_ang": {"H": [1.09, 1.09, 1.09], "C": [1.52]}, "height_over_the_clean_face's_outermost_heavy_atom_ang": 1.9, "binding_energy_eV": {"r²SCAN": 290.26, "HSE06": 290.27, "PBEsol": 290.22}, "shifts": [{"from": "free butanal's C bonded to 3 H and C", "eV": {"r²SCAN": -0.53, "HSE06": -0.53, "PBEsol": -0.59}, "initial-state_part_in_r²SCAN_eV": 0.17, "final-state_part_in_r²SCAN_eV": -0.7}], "in_r²SCAN": {"bader_charge_without_and_with_the_hole_e": [0.05, -1.09], "species'_gain_of_bader_electrons_with_the_hole": 0.08, "correction_for_the_hole's_images_already_included_eV": 2.54}}, {"line": "O 1s", "atom": "O6", "which_is": "surface O bonded to Si, and to C of the species", "atoms_like_it_with_itself": 1, "bond_lengths_ang": {"Si": [1.63], "species C": [1.41]}, "height_over_the_clean_face's_outermost_heavy_atom_ang": -2.1, "binding_energy_eV": {"r²SCAN": 538.21, "HSE06": 538.2, "PBEsol": 538.22}, "shifts": [{"from": "the substrate's own line", "eV": {"r²SCAN": 0.0, "HSE06": 0.03, "PBEsol": 0.06}, "initial-state_part_in_r²SCAN_eV": 0.16, "final-state_part_in_r²SCAN_eV": -0.16}], "in_r²SCAN": {"bader_charge_without_and_with_the_hole_e": [-1.4, -0.79], "correction_for_the_hole's_images_already_included_eV": 2.19}}, {"line": "Si 2p3/2", "atom": "Si7", "which_is": "surface Si bonded to 3 O, and to O of the species", "atoms_like_it_with_itself": 1, "bond_lengths_ang": {"O": [1.59, 1.6, 1.64], "species O": [1.63]}, "height_over_the_clean_face's_outermost_heavy_atom_ang": -1.3, "binding_energy_eV": {"r²SCAN": 108.96, "HSE06": 109.01, "PBEsol": 108.71}, "shifts": [{"from": "the substrate's own line", "eV": {"r²SCAN": 0.1, "HSE06": 0.1, "PBEsol": 0.12}, "initial-state_part_in_r²SCAN_eV": -0.06, "final-state_part_in_r²SCAN_eV": 0.16}], "in_r²SCAN": {"bader_charge_without_and_with_the_hole_e": [3.22, 3.49], "correction_for_the_hole's_images_already_included_eV": 2.22}}], "agreement_of_the_functionals": {"shifts_whose_sign_they_agree_on": 6, "shifts_whose_sign_they_disagree_on": 0, "other_shifts_within_0.1_eV_of_zero_in_one_or_more": 2, "their_mean_span": "0.05 eV, or 15% of the shifts' mean size"}, "clean_face's_top_atoms'_binding_energies_in_r²SCAN_eV": ["O bonded to H and Si, 0.0 Å deep: 537.80", "O bonded to H and Si, 0.4 Å deep: 538.92", "Si bonded to 4 O, 1.7 Å deep: 108.88", "O bonded to 2 Si, 2.8 Å deep: 538.15"], "structure": {"about": "In Å, with z along the outward normal. The atoms with lines are numbered, and the rest of the species and the slab's nearest atoms follow.", "cell_ang": [[12.048, 0.0, 0.0], [-0.184, 12.041, 0.0], [0.0, 0.0, 23.0]], "atoms": ["O1 0.00 0.00 0.00", "C2 1.20 -0.78 -0.11", "C3 0.25 -2.37 1.63", "C4 1.42 -1.50 1.20", "C5 0.60 -3.27 2.81", "O6 1.01 -1.68 -1.18", "Si7 0.05 1.60 -0.33", "H -0.26 -3.88 3.10", "H 0.90 -2.68 3.68", "H 1.43 -3.93 2.56", "H -0.06 -2.98 0.79", "H -0.60 -1.74 1.89", "H 2.33 -2.11 1.11", "H 1.64 -0.74 1.96", "H 2.04 -0.11 -0.34", "O -1.42 2.17 -0.11", "O 0.64 1.82 -1.80", "Si 1.95 -1.85 -2.50", "O 1.11 2.39 0.64", "H -1.58 -1.04 -0.22", "H 1.00 2.28 1.59", "O 0.11 -4.95 -0.55", "O 2.58 -4.32 0.06", "O 2.68 -0.45 -2.81", "H -2.41 -3.50 -0.18", "O 3.03 -3.04 -2.23", "O 1.09 -2.26 -3.79", "O -2.42 -4.43 0.07", "O 4.74 -2.66 -0.34", "O -2.46 -1.46 -0.27", "Si 3.73 -3.78 -0.95", "O -1.37 -1.58 -3.18", "Si 0.48 2.32 -3.32", "Si -3.00 2.37 -0.47", "Si -1.41 -5.53 -0.53", "Si 1.59 -5.54 -0.42", "H 1.78 -7.66 0.44", "Si -0.46 -2.60 -4.04", "O 1.54 -6.75 0.66"]}, "run_times": ["the ground state of a slab in VASP, in PBEsol and then r²SCAN and then HSE06, with its answer to a field (114 atoms): 871 s on 16 vCPUs (AMD EPYC).", "a core hole of a slab in VASP, in PBEsol and then r²SCAN and then HSE06, 7 runs (114 atoms): 403 to 667 s each on 16 vCPUs (AMD EPYC, Intel Xeon)."]}